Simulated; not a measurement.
{"formula": "CaY2AlN", "space_group": "P4/mmm", "property": "Bader charges", "method": {"name": "r²SCAN, with Bader's analysis of the density", "program": "our DFT code", "known_error": "In our tests on over 100 crystals, our DFT code's and VASP's mean charges of an element differed by 0.01 e in the median, and by about 0.3 e at most, in perchlorates, where our DFT code's match a calculation with all the electrons."}, "notes": ["A Bader charge is not an oxidation state: in a salt it's usually smaller, and in an alloy it also counts how the atoms share the space.", "Our own script averages the atoms' charges, and gives any maximum of the density on a bond between two like atoms of a non-metal or metalloid to those atoms.", "Electrons between the atoms, as in an electride, count as an atom's unless the density has a maximum there."], "caution": "The crystal's structure or ground state is in some doubt; see the notes after the results.", "values": {"mean_charges_e": {"Ca": 1.3, "Y": 1.56, "Al": -2.39, "N": -2.03}, "mean_basin_volumes_Å3": {"Ca": 13.8, "Y": 17.8, "Al": 44.3, "N": 16.7}}, "structure": {"cell": {"a": 4.799, "c": 4.794}, "sites": [["Ca", "1a", 0, 0, 0], ["Y", "2e", 0, 0.5, 0.5], ["Al", "1c", 0.5, 0.5, 0], ["N", "1b", 0, 0, 0.5]], "relaxed_in": "r²SCAN", "starting_structure": "a calculated one from the Alexandria database"}, "ground_state": {"method": "r²SCAN", "program": "our DFT code", "energy_above_hull_meV_per_atom": 35, "magnetic_order": "none"}, "notes_on_the_results": {"notes": ["The remaining notes are on the crystal's structure and ground state.", "The ground state's bands, in r²SCAN, touch or overlap only slightly, and that functional can close a real gap."]}, "run_times": {"this_property": ["Our DFT code, r²SCAN single point with Bader charges (5 atoms, 864 k-points): 10 s on 4 vCPUs (AMD EPYC)."]}}